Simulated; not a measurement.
{"formula": "CrCoP", "space_group": "Pnma", "property": "surface energy and work function", "of": {"face": "(1 0 0)", "terminations": ["Cr, with Co at 0.77 Å beneath it as cut", "Cr, with Co at 0.70 Å beneath it as cut"]}, "method": {"name": "r²SCAN on a slab", "program": "dft", "known_error": "In our r²SCAN tests on four faces of Fe and Ni, work functions were 0.25 to 1.0 eV too low, and Fe's mean surface energy matched measurement; other magnets' are untested."}, "notes": ["Those differ slightly, which adds to the error of any difference between the runs, and can by itself fail a check.", "The surface stress is rough: in our test on one face of a metal, it went from 0.8 to 1.9 N/m with the mesh and the thickness.", "The moments are sizes, for each element's outermost atoms, however deep those lie. Each is within a sphere whose radius is about 0.4 of its atom's shortest bond, so a change in that bond at the face changes the value by that alone.", "The cut breaks 25.6 Cr–Co (2.67 to 2.80 Å), 17.1 Cr–P (2.47 to 2.48 Å), 8.5 Co–Co (2.64 Å), 8.5 Co–P (2.21 to 2.24 Å) and 8.5 Cr–Cr (2.91 Å) bonds per nm², for the two new faces together.", "The slab's two sides differ, so its energy and stress are their means, and any pair of numbers is in the order of the terminations.", "The slab is bare and stoichiometric. A learned potential (PET-OMat) chose its cut and starting positions, from which r²SCAN relaxed it, with its middle held. A reconstruction may have been missed, and no other thickness was tried.", "The remaining notes are on the crystal's structure and ground state.", "r²SCAN can give a metal moments that are too large, or that the real one lacks, and can choose the wrong order.", "r²SCAN's large moments on Cr made several metals' volumes over 5% too large in our tests."], "caution": "Some of these results are doubtful; see the notes after them.", "structure": {"cell": {"a": 5.872, "b": 3.518, "c": 6.667}, "sites": [["Cr", "4c", 0.0258, 0.25, 0.1698], ["Co", "4c", 0.1441, 0.25, 0.5659], ["P", "4c", 0.2714, 0.25, 0.8757]], "relaxed_in": "r²SCAN", "starting_structure": "a calculated one from the Materials Project", "slab": {"atoms": 24, "thickness_A": 11.7, "surface_cell": {"a": 3.52, "b": 6.67, "gamma": 90.0}}}, "values": {"mean_surface_energy_J_per_m2": 1.96, "work_function_eV": [3.84, 3.79], "mean_tensile_surface_stress_averaged_over_directions_N_per_m": -0.4, "outer_atoms_move_out_from_slab_middle_A": [{"Cr": -0.16}, {"Cr": -0.23}], "moment_within_spheres_of_topmost_atoms_μB": [{"Cr": 3.19, "Co": 0.92}, {"Cr": 2.92, "Co": 0.68}], "their_moment_within_spheres_in_the_crystal_μB": [{"Cr": 2.63, "Co": 0.36}, {"Cr": 2.57, "Co": 0.56}]}, "ground_state": {"method": "r²SCAN", "program": "dft", "energy_above_hull_meV_per_atom": 0, "magnetic_order": "ferrimagnetic", "kind_of_order_is_decided_in_this_method": false}, "notes_on_the_results": {"notes": ["The slab was started in the crystal's magnetic order, and no other was tried, but the spins of some Co atoms near a face turned over.", "Another cut of this face gives 2.01 J/m², as the mean of its two sides.", "The remaining notes are on the crystal's structure and ground state.", "The magnetic order is undecided, since the lowest states are too close to rank with confidence.", "In its magnetic order, a distortion strains the crystal by up to 0.4% and shifts atoms by up to 0.06 Å, which is averaged out in the structure that is given."]}, "run_times": {"this_property": ["The learned potential PET-OMat, first guess at the structure, which DFT may not use (12 atoms): 13 s on 4 vCPUs (AMD EPYC).", "The learned potential PET-OMat, screening and relaxations of candidate slabs, 3 runs (at most 96 atoms): from 61 s (1 face) to 4.0 min (13 faces) on 16 vCPUs, summing to 6.0 min.", "r²SCAN relaxation in a fixed cell, 4 runs (spin-polarised, cell with vacuum, 6 steps): from 2.2 min (24 atoms, 66 k-points) to 10 min (60 atoms, 24 k-points) on 16 vCPUs (AMD EPYC), summing to 21 min.", "r²SCAN single point (60 atoms, 54 k-points, spin-polarised, cell with vacuum): 5.7 min on 32 vCPUs (AMD EPYC).", "r²SCAN single point, 8 runs (spin-polarised): from 1.8 min (12 atoms, 1,600 k-points) to 5.3 min (48 atoms, 72 k-points, cell with vacuum) on 16 vCPUs (AMD EPYC), summing to 23 min.", "r²SCAN relaxation in a fixed cell (24 atoms, 77 k-points, spin-polarised, cell with vacuum, 5 steps): 9.1 min on 16 vCPUs (AMD EPYC).", "Together these used 19 vCPU-hours.", "These runs were for 5 cuts of its faces together."]}}